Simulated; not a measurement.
{"material": "amorphous Hf₀.₉Al₀.₁O₁.₉₅ on monolayer WS₂", "family": "amorphous insulators on monolayer channels", "design": {"channel": "WS2", "host": "Hf", "guest": "Al", "share": 0.1, "nitrogen": 0}, "what": "one cell of amorphous Hf₀.₉Al₀.₁O₁.₉₅", "formula": "Al4Hf31O68", "method": "Quenched from the melt with the learned potential PET-MAD, which also gave the vibrations, and relaxed with its cell in r²SCAN (our DFT code). The gap with vibrations is from one snapshot, so its difference from the gap at rest is noisy. A gap is at Γ. It passes over one filled level for every 20 anions, and up to as many empty ones that are spread over fewer than ten atoms. The optical permittivity is from r²SCAN in VASP.", "check_against_measurements": {"summary": "This method failed its check, against 20 barriers for holes by photoemission on MoS₂ and WS₂ of one or more layers. A change of insulator was 1.31 eV off (root mean square), where 0.5 was allowed and predicting no change gives 1.28. The values were 1.0 eV off, and the worst, one each of TiO₂ and ZnO, 2.5 eV. Three changes of channel on silica were 0.95 eV off, against 0.57. Six conduction edges by internal photoemission were from 0.4 eV too low to 1.4 eV too high. These figures are from before hydrogen was tethered to the anions in the melt. The channel's gap, which the barrier for electrons subtracts, is unchecked, as are the density, the permittivity and the bonds.", "properties": {}}, "caveats": ["By our own rule, a cell is partly crystallised if its cations' strongest Bragg peak is over half a perfect crystal's. Glassy ones have 0.15 to 0.4 of it, and some lie between.", "The hybrid's gaps of these glasses can miss those of real films by about 2 eV either way. Silica's is 9.9 eV against a measured 8.9 (Afanas'ev and Stesmans, 2000)."], "quench_ps": 13.8, "partly_crystallised": false, "density_g_cm3": 7.915, "optical_permittivity_zz": 3.779, "gap_ev": {"r2scan": 4.652, "hse06": 5.725, "dielectric_dependent_pbe0": 6.618, "dielectric_dependent_pbe0_with_vibrations": 5.947}, "cations": {"Al": {"anions_around": 4.25, "median_bond_angstrom": 1.786}, "Hf": {"anions_around": 6.194, "median_bond_angstrom": 2.095}}, "largest_force_left_ev_angstrom": 0.064, "structure_from_learned_potential": {"lattice_angstrom": [[11.224, 0.0, 0.0], [0.0, 11.224, 0.0], [0.0, 0.0, 11.224]], "sites_fractional": [["O", 0.2688, 0.4002, 0.9009], ["O", 0.7388, 0.2907, 0.972], ["O", 0.0876, 0.5053, 0.735], ["Hf", 0.8318, 0.3313, 0.8053], ["O", 0.6842, 0.0839, 0.5893], ["O", 0.3375, 0.892, 0.3823], ["Hf", 0.9201, 0.9729, 0.0434], ["O", 0.5476, 0.5916, 0.6442], ["O", 0.6887, 0.5791, 0.9982], ["Hf", 0.8946, 0.6588, 0.4109], ["O", 0.723, 0.461, 0.7514], ["O", 0.1309, 0.458, 0.3269], ["O", 0.725, 0.081, 0.1046], ["Al", 0.5737, 0.1901, 0.5737], ["O", 0.4378, 0.4891, 0.4243], ["Hf", 0.9589, 0.1324, 0.3609], ["O", 0.9999, 0.6693, 0.5497], ["Hf", 0.821, 0.0134, 0.7135], ["O", 0.1283, 0.739, 0.8434], ["Hf", 0.6276, 0.0989, 0.2587], ["Hf", 0.0897, 0.8889, 0.2654], ["O", 0.2433, 0.3973, 0.5877], ["Hf", 0.64, 0.4029, 0.0842], ["O", 0.1673, 0.7354, 0.3003], ["O", 0.1003, 0.0191, 0.4023], ["Hf", 0.9156, 0.2848, 0.0702], ["O", 0.086, 0.2824, 0.0069], ["O", 0.07, 0.5512, 0.0477], ["O", 0.8955, 0.4751, 0.4336], ["O", 0.518, 0.2122, 0.9674], ["Hf", 0.1451, 0.5844, 0.2146], ["O", 0.6032, 0.2776, 0.2145], ["Hf", 0.7298, 0.7739, 0.9558], ["O", 0.5408, 0.507, 0.2012], ["Hf", 0.4603, 0.8202, 0.8853], ["O", 0.5095, 0.7479, 0.4757], ["O", 0.3072, 0.9163, 0.8607], ["Hf", 0.4076, 0.3042, 0.8614], ["Al", 0.7605, 0.0053, 0.4762], ["O", 0.2246, 0.9425, 0.159], ["Al", 0.9992, 0.3875, 0.3561], ["Hf", 0.6227, 0.7565, 0.6163], ["Hf", 0.3899, 0.0411, 0.7528], ["Hf", 0.1022, 0.014, 0.5853], ["O", 0.032, 0.2703, 0.4599], ["Hf", 0.0802, 0.3382, 0.6238], ["O", 0.4927, 0.0118, 0.1931], ["O", 0.7938, 0.8513, 0.1128], ["Hf", 0.5744, 0.5471, 0.821], ["Hf", 0.3821, 0.8814, 0.2134], ["Hf", 0.8878, 0.5738, 0.0689], ["Hf", 0.3385, 0.8362, 0.5452], ["O", 0.2968, 0.5506, 0.13], ["O", 0.5324, 0.1787, 0.4162], ["O", 0.2904, 0.6584, 0.6079], ["O", 0.953, 0.6107, 0.2365], ["O", 0.8839, 0.6964, 0.944], ["O", 0.881, 0.353, 0.6304], ["O", 0.6352, 0.7351, 0.802], ["O", 0.9126, 0.4302, 0.9438], ["O", 0.7905, 0.9411, 0.8861], ["O", 0.5065, 0.444, 0.965], ["O", 0.478, 0.188, 0.7006], ["O", 0.9671, 0.035, 0.2042], ["O", 0.4564, 0.4245, 0.7402], ["O", 0.0343, 0.8302, 0.0963], ["Hf", 0.098, 0.1469, 0.861], ["O", 0.8088, 0.4261, 0.1452], ["O", 0.688, 0.9386, 0.3489], ["O", 0.7272, 0.6976, 0.3057], ["O", 0.6149, 0.3397, 0.548], ["O", 0.9171, 0.1394, 0.9644], ["O", 0.0173, 0.2997, 0.7967], ["O", 0.961, 0.2782, 0.2459], ["O", 0.7553, 0.1655, 0.787], ["O", 0.1563, 0.8436, 0.5973], ["O", 0.3402, 0.7806, 0.0436], ["O", 0.0877, 0.9965, 0.9571], ["O", 0.9131, 0.0386, 0.5325], ["O", 0.7826, 0.1336, 0.3687], ["O", 0.2994, 0.0088, 0.6028], ["Hf", 0.7527, 0.4596, 0.5576], ["Hf", 0.1035, 0.4419, 0.908], ["O", 0.9968, 0.0218, 0.7441], ["O", 0.7561, 0.8811, 0.6014], ["O", 0.5413, 0.992, 0.8615], ["O", 0.1374, 0.1735, 0.6645], ["Hf", 0.6587, 0.1142, 0.9414], ["O", 0.4655, 0.7187, 0.2311], ["Hf", 0.1201, 0.6768, 0.6772], ["Hf", 0.5674, 0.6305, 0.3466], ["Hf", 0.549, 0.3571, 0.3699], ["Al", 0.7776, 0.8394, 0.2663], ["O", 0.7531, 0.6426, 0.539], ["O", 0.6725, 0.4781, 0.3884], ["O", 0.9176, 0.8328, 0.3426], ["O", 0.2847, 0.1582, 0.8486], ["Hf", 0.3813, 0.5034, 0.5938], ["O", 0.4654, 0.8582, 0.6818], ["O", 0.4314, 0.6431, 0.8837], ["Hf", 0.1787, 0.8431, 0.9777], ["Hf", 0.4421, 0.6161, 0.0749], ["O", 0.5643, 0.7913, 0.0261]]}, "structure_after_r2scan": {"lattice_angstrom": [[11.087, -0.017, 0.094], [-0.017, 11.56, -0.191], [0.094, -0.191, 11.02]], "sites_fractional": [["O", 0.263, 0.3913, 0.8814], ["O", 0.7418, 0.289, 0.9676], ["O", 0.0871, 0.5096, 0.7319], ["Hf", 0.8338, 0.3288, 0.7979], ["O", 0.6741, 0.0736, 0.592], ["O", 0.3393, 0.8807, 0.3834], ["Hf", 0.9207, 0.982, 0.0481], ["O", 0.5553, 0.5886, 0.6429], ["O", 0.6753, 0.5791, 0.9961], ["Hf", 0.8941, 0.6606, 0.4091], ["O", 0.7276, 0.459, 0.7512], ["O", 0.1263, 0.4579, 0.3078], ["O", 0.7277, 0.087, 0.1049], ["Al", 0.5773, 0.1884, 0.5755], ["O", 0.4384, 0.4867, 0.4286], ["Hf", 0.9588, 0.1341, 0.3683], ["O", 0.9979, 0.6767, 0.5501], ["Hf", 0.8262, 0.0112, 0.7112], ["O", 0.1251, 0.7504, 0.8448], ["Hf", 0.6246, 0.0978, 0.2641], ["Hf", 0.0853, 0.8885, 0.27], ["O", 0.2518, 0.3959, 0.5863], ["Hf", 0.624, 0.3878, 0.0809], ["O", 0.1522, 0.7343, 0.2998], ["O", 0.1019, 0.0208, 0.406], ["Hf", 0.9099, 0.2895, 0.0715], ["O", 0.0833, 0.2917, 0.0094], ["O", 0.0612, 0.5578, 0.0384], ["O", 0.9014, 0.4802, 0.4326], ["O", 0.5252, 0.2273, 0.976], ["Hf", 0.137, 0.5871, 0.2054], ["O", 0.5996, 0.2731, 0.2182], ["Hf", 0.7334, 0.7851, 0.9549], ["O", 0.5335, 0.5009, 0.1986], ["Hf", 0.4614, 0.8177, 0.8856], ["O", 0.507, 0.7382, 0.4787], ["O", 0.3131, 0.9209, 0.8669], ["Hf", 0.4115, 0.3055, 0.8561], ["Al", 0.7577, 0.0001, 0.4763], ["O", 0.2276, 0.9358, 0.1649], ["Al", 0.0002, 0.3855, 0.3531], ["Hf", 0.6266, 0.7536, 0.6165], ["Hf", 0.3974, 0.0401, 0.7608], ["Hf", 0.1141, 0.0132, 0.589], ["O", 0.0426, 0.2747, 0.4537], ["Hf", 0.0897, 0.3342, 0.6216], ["O", 0.493, 0.0082, 0.1942], ["O", 0.7918, 0.8608, 0.1152], ["Hf", 0.58, 0.5471, 0.8224], ["Hf", 0.3884, 0.8748, 0.211], ["Hf", 0.8718, 0.5699, 0.0633], ["Hf", 0.341, 0.8301, 0.5487], ["O", 0.2917, 0.5549, 0.1173], ["O", 0.5276, 0.1783, 0.4194], ["O", 0.2894, 0.6588, 0.6122], ["O", 0.9435, 0.6118, 0.2295], ["O", 0.8752, 0.6906, 0.9412], ["O", 0.8863, 0.3527, 0.6232], ["O", 0.639, 0.7365, 0.8014], ["O", 0.9082, 0.4298, 0.9396], ["O", 0.7986, 0.9418, 0.886], ["O", 0.4979, 0.4456, 0.9611], ["O", 0.4818, 0.19, 0.7078], ["O", 0.9688, 0.0363, 0.213], ["O", 0.4631, 0.4235, 0.7363], ["O", 0.0293, 0.8403, 0.0948], ["Hf", 0.1016, 0.1532, 0.8684], ["O", 0.7938, 0.426, 0.142], ["O", 0.6808, 0.9379, 0.3482], ["O", 0.7221, 0.6967, 0.3048], ["O", 0.6291, 0.331, 0.5467], ["O", 0.9201, 0.1424, 0.9689], ["O", 0.0195, 0.2993, 0.7944], ["O", 0.9465, 0.2759, 0.2494], ["O", 0.7631, 0.1624, 0.7833], ["O", 0.1578, 0.8431, 0.5998], ["O", 0.3397, 0.7788, 0.041], ["O", 0.0934, 0.0067, 0.9625], ["O", 0.9112, 0.0407, 0.5351], ["O", 0.78, 0.1274, 0.374], ["O", 0.3068, 0.0024, 0.6089], ["Hf", 0.7573, 0.4618, 0.5564], ["Hf", 0.1, 0.4442, 0.903], ["O", 0.0039, 0.0264, 0.7458], ["O", 0.7579, 0.879, 0.5976], ["O", 0.5465, 0.9965, 0.8663], ["O", 0.1465, 0.1751, 0.6604], ["Hf", 0.662, 0.1195, 0.942], ["O", 0.4662, 0.7126, 0.2308], ["Hf", 0.1165, 0.6799, 0.6795], ["Hf", 0.5637, 0.6213, 0.3449], ["Hf", 0.5489, 0.3534, 0.3771], ["Al", 0.7713, 0.8357, 0.2683], ["O", 0.7558, 0.6413, 0.5389], ["O", 0.6716, 0.4756, 0.3892], ["O", 0.9113, 0.8326, 0.346], ["O", 0.2903, 0.1555, 0.8564], ["Hf", 0.3827, 0.5084, 0.6003], ["O", 0.4692, 0.8535, 0.6865], ["O", 0.4336, 0.6445, 0.8789], ["Hf", 0.1798, 0.8536, 0.9812], ["Hf", 0.444, 0.6143, 0.0707], ["O", 0.5645, 0.7964, 0.0286]]}, "run_times": ["r²SCAN and HSE06 on the channel in our DFT code, 2 runs (3 to 12 atoms): 22 to 28 s each on 16 vCPUs (AMD EPYC, Intel Xeon).", "melt, quench and vibrations of the glass with PET-MAD, 6 runs (103 atoms): 2,058 to 2,235 s each on 4 vCPUs (AMD EPYC).", "r²SCAN relaxation of the glass in our DFT code, 6 runs (103 atoms): 117 to 565 s each on 16 vCPUs (AMD EPYC, Intel Xeon).", "levels of the glass in our DFT code, once with HSE06 and twice with dielectric-dependent PBE0, 6 runs (103 atoms): 446 to 1,844 s each on 16 vCPUs (AMD EPYC, Intel Xeon).", "melt and quench of the film with PET-MAD, 16 runs (124 atoms): 1,739 to 2,379 s each on 4 vCPUs (AMD EPYC).", "relaxation of the sheet on the film with PET-MAD and D3, 16 runs (160 atoms): 308 to 636 s each on 4 vCPUs (AMD EPYC, Intel Xeon).", "r²SCAN+rVV10 relaxation of the stack in our DFT code, 16 runs (160 atoms): 86 to 168 s each on 16 vCPUs (AMD EPYC, Intel Xeon)."]}